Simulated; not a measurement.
{"formula": "Pb5ZrTi4O15", "space_group": "Cmm2", "property": "point defect", "of": {"defect": "Al on Ti's site", "site": ["Ti", "4e", 0, 0.1025, 0.4478]}, "method": {"name": "HSE06 supercell at one k-point, with the atoms held where r²SCAN left them after a search in PBEsol, and corrected for its size", "program": "VASP 6.6.1, with our DFT code for the band gap and the permittivities, and pydefect 0.10.1 for the correction", "known_error": "Only two deep acceptors' levels were checked, which were 0.06 and 0.13 eV deeper than measured; it binds localised holes less deeply than our study in r²SCAN, by up to 2 eV in the widest gaps."}, "notes": ["This Al has no valence electron left to give once the defect's charge is −1, so at +1 the further holes are on the host's atoms. Only the nearest neighbours are listed, so longer bonds may be left out.", "In such a compound of Pb and Ti, HSE06's gap may be too wide as well as too narrow, and the levels' depths err with it.", "The remaining notes are on the crystal's structure and ground state.", "The gap in r²SCAN is typically 20 to 30% too narrow, by our tests."], "caution": "Some of these results are doubtful; see the notes after them.", "values": {"host_band_gap_eV": 3.21, "stable_charges": [1, -1], "further_charges_may_be_stable": true, "transition_levels": [{"charges": "+1/-1", "above_valence_band_eV": 0.18, "below_conduction_band_eV": 3.03}]}, "structure": {"cell": {"a": 5.526, "b": 27.645, "c": 4.381}, "sites": [["Pb", "2a", 0, 0, 0], ["Pb", "4e", 0, 0.2004, -0.0056], ["Pb", "4e", 0, 0.3974, 0.9962], ["Zr", "2b", 0, 0.5, 0.4433], ["Ti", "4e", 0, 0.1025, 0.4478], ["Ti", "4e", 0, 0.2991, 0.4461], ["O", "2b", 0, 0.5, 0.8924], ["O", "4c", 0.25, 0.25, 0.3507], ["O", "4e", 0, 0.103, 0.8459], ["O", "4e", 0, 0.2997, 0.8443], ["O", "8f", 0.2403, 0.0529, 0.3517], ["O", "8f", 0.2484, 0.3485, 0.3477]], "relaxed_in": "r²SCAN", "starting_structure": "a calculated one from the Materials Project"}, "ground_state": {"method": "r²SCAN", "program": "our DFT code", "energy_above_hull_meV_per_atom": 10, "magnetic_order": "none"}, "notes_on_the_results": {"notes": ["Charges from +1 to −1 were calculated, in a supercell of 100 atoms whose images lie 10.4 Å apart. There, at one mean-value k-point, away from Γ, VASP relaxed ten defect structures with PBEsol, and then, with r²SCAN, the best at each charge that the defect held. A relaxation stops, often at its first step in the second functional, once it is predicted to gain under 4 meV more in the first or 8 meV in the second, and that gain is counted. One that runs out of steps may have up to 50 meV left. The size correction (after Kumagai and Oba) uses a static permittivity of 19 to 84 by axis. Of two sites it is on the one that is lowest at a charge of −1, by 0.01 eV in PBEsol. Its other charges were started only there, and on another site its levels may differ.", "VASP then ran HSE06 on four of the defect's structures and on the perfect cell, with the atoms held. Those are the states that were stable in r²SCAN or might become so, and the hybrid hasn't tested any other charge. The valence-band top is the perfect cell's highest level, moved by r²SCAN's step from its k-point to the true top, and the gap of 3.2 eV is HSE06's by our DFT code. These values leave out spin–orbit coupling, which narrows the ground state's gap by 0.03 eV.", "As the Fermi level rises through the gap, the defect's charge goes from +1 to −1. (+1/−1) lies 0.18 eV above the valence-band top and 3.03 eV below the conduction-band bottom. It takes more than one electron at once, but there the charge 0 lies 0.09 eV higher, so near that a negative U isn't shown.", "Counting from the valence-band top, the study from r²SCAN's energies, in the same gap, has (+1/0) at 0.13 eV; (0/−1) at 0.19 eV. That study's energy at a charge of 0 isn't plain r²SCAN's, whose self-interaction tends to spread a carrier. The trapped hole's energy is taken from its orbital, as calculated in the same structure without that carrier.", "At a charge of −1, it has 5 O at 1.81 to 1.95 Å, where Ti had 5 O at 1.74 to 1.99 Å. At a charge of +1, it has 5 O at 1.84 to 1.91 Å, where Ti had 5 O at 1.74 to 1.99 Å.", "At a charge of +1, HSE06 leaves a force of 0.8 eV/Å, net of any in the perfect cell, on an atom, so that state might gain up to some tenths of an eV by relaxing."]}, "run_times": {"this_property": ["Our DFT code, r²SCAN single point (25 atoms, 30 k-points): 22 s on 4 vCPUs (AMD EPYC).", "Our DFT code, HSE06 single point with band energies (25 atoms, 30 k-points, bands at 4 k-points): 4.1 min on 16 vCPUs (AMD EPYC).", "Our DFT code, r²SCAN single point with band energies (25 atoms, 72 k-points, bands at 4 k-points): 44 s on 4 vCPUs (AMD EPYC).", "Our DFT code, r²SCAN DFPT Γ-point phonons, permittivity and Born charges with their ground state (25 atoms, 30 k-points, further k-points of its own for the field's response): 2.4 min on 16 vCPUs (AMD EPYC).", "Our DFT code, r²SCAN DFPT Γ-point phonons with their ground state (25 atoms, 100 k-points): 3.1 min on 16 vCPUs (AMD EPYC).", "pydefect, finite-size charge corrections, 18 runs: 2 to 7 s each on 4 vCPUs, summing to 64 s.", "Its runs, timed or not, include those on the perfect crystal, and the semilocal search for the defect's structures."]}}